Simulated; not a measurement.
{"formula": "Li2CeNpSe4", "space_group": "P2/m", "property": "electric field gradients and quadrupole couplings", "method": {"name": "r²SCAN", "program": "dft", "known_error": "In our tests on 74 crystals, none a known magnet or with a U, 83 quadrupole couplings lay typically 10% from the measured ones, but small ones can be far off, and in four salts with nearly degenerate d orbitals Fe's Mössbauer splittings were mostly 1.6 to 3 times too large."}, "notes": ["The gradients are for atoms at rest. Vzz is the tensor's principal value of largest size. A coupling is the size of eQVzz/h, for the isotope's tabulated quadrupole moment Q (Stone, IAEA, INDC(NDS)-0833, 2021). A site's number counts its element's sites in the structure's order.", "Spin–orbit coupling is left out, which can move the gradients at and beside Ce and Np. In our tests it moved some heavy elements' by next to nothing, and Bi's in Bi₂Se₃ by over half.", "The gradients are those of the magnetic state, whose order, uneven filling of the orbitals or slight distortion can give a site a gradient or an asymmetry that the structure's symmetry forbids. Where it makes a site's atoms differ, the largest is given. An NQR line leaves out the hyperfine field of that order, which would split it.", "The remaining notes are on the crystal's structure and ground state.", "r²SCAN leaves the 4f electron of trivalent Ce at the Fermi level, which can make an insulator a metal. A partly filled 4f shell has several states in r²SCAN, and a calculation can end in one that is up to 0.1 eV per atom above the lowest.", "A partly filled 5f shell has several states in r²SCAN, and a calculation can end in one that is up to 0.1 eV per atom above the lowest, with another gap and another ranking of the magnetic orders.", "The ground state's moments on neptunium are the spins alone, without the orbital moments that spin–orbit coupling brings. The real moments on neptunium, and their order, may be quite different, or they may vanish.", "r²SCAN puts the filled 5f levels of neptunium too high and the empty ones too low, so the real gap may be much wider than r²SCAN's.", "r²SCAN can choose the wrong magnetic order, or give one to a crystal that really has none."], "caution": "The crystal's structure or ground state is in some doubt; see the notes after the results.", "values": {"sites": {"Li1": {"Vzz_1e21_V_per_m2": 0.018, "asymmetry": 0.04, "Vzz_axis": "at 55° to its shortest bond (to Se)", "isotope": "7Li", "quadrupole_coupling_size_MHz": 0.017, "highest_NQR_line_MHz": 0.009}, "Li2": {"Vzz_1e21_V_per_m2": 0.02, "asymmetry": 0.03, "Vzz_axis": "at 58° to its shortest bond (to Se)", "isotope": "7Li", "quadrupole_coupling_size_MHz": 0.019, "highest_NQR_line_MHz": 0.01}, "Ce": {"Vzz_1e21_V_per_m2": null}, "Np": {"Vzz_1e21_V_per_m2": null}, "Se1": {"Vzz_1e21_V_per_m2": 0.92, "asymmetry": 0.22}, "Se2": {"Vzz_1e21_V_per_m2": -0.85, "asymmetry": 0.49}}}, "structure": {"cell": {"a": 6.95, "b": 4.219, "c": 7.314, "beta": 110.44}, "sites": [["Li", "1a", 0, 0, 0], ["Li", "1f", 0, 0.5, 0.5], ["Ce", "1e", 0.5, 0.5, 0], ["Np", "1g", 0.5, 0, 0.5], ["Se", "2m", 0.242, 0, 0.7446], ["Se", "2n", 0.2431, 0.5, 0.2503]], "relaxed_in": "r²SCAN", "starting_structure": "a calculated one from the Alexandria database"}, "ground_state": {"method": "r²SCAN", "program": "dft", "energy_above_hull_meV_per_atom": 3, "magnetic_order": "ferromagnetic", "kind_of_order_is_decided_in_this_method": false}, "notes_on_the_results": {"notes": ["In 10²¹ V/m², Vzz comes out as +2.19 (asymmetry 0.39) at Ce and +8.79 (asymmetry 0.05) at Np. That isn't given as a value, since the f shell may be partly filled, and this calculation can't be relied on for which of its orbitals are filled.", "The remaining notes are on the crystal's structure and ground state.", "The magnetic order is undecided, since the states that were compared may fill their orbitals differently."]}, "run_times": {"this_property": ["r²SCAN single point with electric field gradients, 2 runs (8 atoms, 200 k-points, spin-polarised): 96 s to 2.9 min each on 16 vCPUs (Intel Xeon)."]}}